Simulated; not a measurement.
{"guest": "As", "face": "γ-TiAl(110)", "about": "As in place of Al, from the face inwards. That bears on whether it gathers at the face of a growing film of TiAl, or is buried in it. The face was cut from the crystal with a = 2.81, c = 4.06 Å, with Al outermost. Its indices are those of the usual four-atom cell, whose a is √2 times that one. In r²SCAN+rVV10 a thinner clean slab has a lower magnetic state, which isn't used.", "method": "Plane-wave PAW DFT in VASP 6.6.1, with its usual datasets at 450 eV. rev-vdW-DF2 made the structures, from the proposals of the learned potential PET-MAD. RPBE, BEEF-vdW and r²SCAN+rVV10 are single points on those, with all lengths scaled to each one's own lattice. The face is an ideal one, in a small cell with no other defect, and energies are electronic unless they say otherwise. The slab is Al30Ti24, 11.2 Å thick with its lowest 18 atoms held, in a cell of 0.68 nm² by 24.7 Å. Its k-mesh is 3×3 for structures and 4×4 shifted for energies, which are extrapolated from a Gaussian smearing of 0.2 eV, and have a dipole correction. The slab's runs have no spin, and each state was tested for a magnet from one start in rev-vdW-DF2. Against rev-vdW-DF2's, lengths are +1.2% in RPBE, +0.4% in BEEF-vdW, +0.0% in r²SCAN+rVV10. The guest is counted from AsH3 less 3/2 H2, in the gas, and the atom that it replaces from solid Al, which needn't be in equilibrium with this compound.", "search": "One Al atom was replaced in each of 3 of its planes. At each site, PET-MAD relaxed 32 starts up to 1.5 Å off the site, and DFT the lowest one or two that stayed within 2.4 Å of it and left the other atoms on theirs. Any structure in which whole planes of the film had slid was set aside, even if lower, since these values are for the unfaulted film. The guest may be lower between the atoms, on top of the face, or where a neighbour has filled the site, none of which is sought here, and nor is any barrier.", "known_errors": ["Our check against measurements, mostly quoted ones, had only lone atoms in pure metals, with no halogen and only two on a lattice site. It added the interstitials' zero-point energies. For the deepest H's energy against the enthalpy of solution in the bulk, in 14 cases (H), rev-vdW-DF2 was off by a mean 0.11 eV (24% of their mean size), and by 21% in the changes between them, which met our mark. The first figure is 42% in RPBE, 52% in BEEF-vdW and 23% in r²SCAN+rVV10. For the face's state against the deepest, beside the enthalpy of segregation, in 15 cases (C, S, Si and H), rev-vdW-DF2 was off by a mean 0.29 eV (23% of their mean size), and by 56% in the changes between them, which missed our mark. The first figure is 25% in RPBE, 25% in BEEF-vdW and 30% in r²SCAN+rVV10. Those on a lattice site were off by 0.70 eV (50%) and 0.75 eV (79%), against measurements that we had marked beforehand as weak.", "In random samples, the differences between a case's states and tops moved by a mean 0.01 eV (1% of their mean size) and at most 0.10 eV, in 174 cases, with two more k-points each way in rev-vdW-DF2. Lone atoms' formation energies then moved by a mean 0.01 eV (1% of their mean size) and at most 0.14 eV, in 171 cases. The Bader charges' grid wasn't tested.", "Our DFT code, a second code with its own datasets, differed on the energies between states and tops by a mean 0.02 eV (1% of their mean size) and at most 0.14 eV, in 122 cases, and in r²SCAN+rVV10 by a mean 0.02 eV (1% of their mean size) and at most 0.15 eV, in 122 cases. It didn't repeat the formation energies.", "On lattice sites, a larger slab moved those differences in rev-vdW-DF2 by a mean 0.11 eV (13% of their mean size) and at most 0.53 eV, in 18 cases, and the formation energies by a mean 0.09 eV (5% of their mean size) and at most 0.59 eV, in 20 cases.", "Between the atoms, a larger slab moved those differences in rev-vdW-DF2 by a mean 0.08 eV (4% of their mean size) and at most 0.37 eV, in 9 cases, and the formation energies by a mean 0.05 eV (4% of their mean size) and at most 0.20 eV, in 9 cases.", "With three times the starts, on the same potential, 1 of 119 states and 1 of 15 tops were new or over 0.05 eV lower."], "sites": [{"site_under_the_outermost_atoms_Å": 0.0, "the_guest_lies": "in the site", "formation_energy_eV": {"rev-vdW-DF2": -1.94, "RPBE": -1.49, "BEEF-vdW": -1.82, "r²SCAN+rVV10": -1.92, "range": "0.45 eV, 25% of their mean size", "signs": "agree"}, "energy_over_that_at_5.5_Å_eV": {"rev-vdW-DF2": -0.81, "RPBE": -0.99, "BEEF-vdW": -0.98, "r²SCAN+rVV10": -0.93, "range": "0.18 eV, 19% of their mean size", "signs": "agree"}, "in_rev-vdW-DF2": {"move_off_the_site_Å": 0.16, "height_over_the_clean_face's_outermost_atoms_Å": -0.16, "nearest_neighbours_Å": {"Al": [2.63, 2.82, 2.83], "Ti": [2.71, 2.71, 2.71, 2.71]}, "bader_charge_e": -1.44, "largest_move_of_a_film_atom_Å": 0.06, "it_and_its_neighbours_Å": "As 0.00 0.00 -0.16; Al 0.00 0.00 -2.79; Ti -2.36 0.65 -1.31; Ti 2.36 -0.65 -1.31; Ti 1.47 1.98 -1.29; Ti -1.47 -1.98 -1.29; Al 0.92 -2.67 -0.03; Al -0.92 2.67 -0.03"}}, {"site_under_the_outermost_atoms_Å": 2.7, "the_guest_lies": "in the site", "formation_energy_eV": {"rev-vdW-DF2": -1.05, "RPBE": -0.43, "BEEF-vdW": -0.77, "r²SCAN+rVV10": -0.87, "range": "0.62 eV, 79% of their mean size", "signs": "agree"}, "energy_over_that_at_5.5_Å_eV": {"rev-vdW-DF2": 0.08, "RPBE": 0.07, "BEEF-vdW": 0.07, "r²SCAN+rVV10": 0.11, "range": "0.04 eV, of values near zero", "signs": "agree"}, "in_rev-vdW-DF2": {"move_off_the_site_Å": 0.01, "height_over_the_clean_face's_outermost_atoms_Å": -2.72, "nearest_neighbours_Å": {"Al": [2.76, 2.86, 2.86, 2.89], "Ti": [2.8, 2.81, 2.81, 2.81, 2.82, 2.82, 2.82, 2.83]}, "bader_charge_e": -1.55, "largest_move_of_a_film_atom_Å": 0.08, "it_and_its_neighbours_Å": "As 0.00 0.00 -2.72; Al 0.00 0.00 0.03; Ti 2.34 -0.67 -1.34; Ti -2.35 0.68 -1.34; Ti -1.44 -1.98 -1.34; Ti 1.44 1.98 -1.34; Ti -2.34 0.67 -4.15; Ti 2.34 -0.67 -4.15; Ti 1.43 1.97 -4.15; Ti -1.43 -1.97 -4.15; Al -0.93 2.71 -2.75; Al 0.93 -2.71 -2.75; Al 0.00 0.00 -5.62"}}, {"site_under_the_outermost_atoms_Å": 5.5, "the_guest_lies": "in the site", "formation_energy_eV": {"rev-vdW-DF2": -1.13, "RPBE": -0.5, "BEEF-vdW": -0.85, "r²SCAN+rVV10": -0.99, "range": "0.63 eV, 73% of their mean size", "signs": "agree"}, "in_rev-vdW-DF2": {"move_off_the_site_Å": 0.0, "height_over_the_clean_face's_outermost_atoms_Å": -5.54, "nearest_neighbours_Å": {"Ti": [2.8, 2.8, 2.8, 2.8, 2.81, 2.81, 2.82, 2.82], "Al": [2.81, 2.86, 2.86, 2.87]}, "bader_charge_e": -1.57, "largest_move_of_a_film_atom_Å": 0.06, "it_and_its_neighbours_Å": "As 0.00 0.00 -5.54; Ti 2.34 -0.67 -4.17; Ti -2.35 0.67 -4.17; Ti -1.44 -1.97 -4.17; Ti 1.44 1.97 -4.17; Al 0.00 0.00 -8.35; Ti -2.35 0.66 -6.93; Ti 1.45 1.97 -6.93; Ti 2.36 -0.67 -6.93; Ti -1.44 -1.98 -6.93; Al -0.93 2.70 -5.55; Al 0.93 -2.70 -5.55; Al 0.00 0.00 -2.67"}}], "run_times": ["rev-vdW-DF2 single points on a crystal at several volumes in VASP, 2 runs (1 to 2 atoms): 267 to 364 s each on 16 vCPUs (AMD EPYC, Intel Xeon).", "RPBE single points on a crystal at several volumes in VASP, 2 runs (1 to 2 atoms): 19 to 44 s each on 16 vCPUs (AMD EPYC).", "BEEF-vdW single points on a crystal at several volumes in VASP, 2 runs (1 to 2 atoms): 256 to 347 s each on 16 vCPUs (AMD EPYC, Intel Xeon).", "r²SCAN+rVV10 single points on a crystal at several volumes in VASP, 2 runs (1 to 2 atoms): 100 to 143 s each on 16 vCPUs (AMD EPYC).", "a search with the learned potential PET-MAD, 4 runs (54 atoms): 42 to 60 s each on 16 vCPUs (AMD EPYC).", "rev-vdW-DF2 relaxation of a slab in VASP, with the learned potential PET-MAD choosing the steps, 5 runs (54 atoms): 562 to 722 s each on 16 vCPUs (AMD EPYC, Intel Xeon).", "rev-vdW-DF2 single point on a slab in VASP, with Bader's charges by critic2, 4 runs (54 atoms): 506 to 712 s each on 16 vCPUs (AMD EPYC).", "RPBE, BEEF-vdW and r²SCAN+rVV10 single points on a slab in VASP, 4 runs (54 atoms): 2,292 to 2,764 s each on 16 vCPUs (AMD EPYC, Intel Xeon).", "rev-vdW-DF2 test for spin in VASP, 4 runs (54 atoms): 1,234 to 1,584 s each on 16 vCPUs (AMD EPYC, Intel Xeon).", "rev-vdW-DF2 relaxation of a molecule, and its single points in four functionals, in VASP, 2 runs (2 to 4 atoms): 132 to 254 s each on 16 vCPUs (AMD EPYC)."]}